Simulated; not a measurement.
{"material": "amorphous GaLuO₃ on 4H-SiC", "family": "amorphous insulators on GaN and silicon carbide", "design": {"channel": "4H-SiC", "host": "Ga", "guest": "Lu", "share": 0.5, "nitrogen": 0}, "what": "band alignment of amorphous GaLuO₃ on 4H-SiC(0001)", "method": "The line-up is the mean of 10 stacks in r²SCAN, and the insulator's edges are the median of 6 vibrating cells in dielectric-dependent PBE0. All were quenched with the learned potential PET-MAD. The channel's edges are HSE06's, with spin–orbit coupling. The code is our DFT code, but for the channel's lattice and spin–orbit shift and the permittivity, which are VASP's. The interfaces are abrupt, with no interlayer. A stack has a gap if r²SCAN gives it over 0.3 eV at its one k-point. The others are averaged in, and the barriers are unsound if they are the majority. The optical permittivity is from r²SCAN in VASP.", "check_against_measurements": {"summary": "Barriers for holes were compared with 18 photoemission values from three groups, mostly of simple oxides on GaN. A change of insulator within one group's values was 0.63 eV off, against 1.03 eV for predicting no change, but among the metal oxides alone it was hardly better than predicting no change. Barriers for electrons failed the same check (1.6 eV off, no better than no change), and oxynitrides, the interface's own dipole and the other properties are unchecked.", "properties": {"barrier for holes": {"bar": "missed, with an error in a change of 0.63 eV, where 0.5 was allowed and predicting no change gives 1.03", "least_change_taken_as_resolved": "0.65 eV"}}, "failed": {"barrier for electrons": "an error in a change of 1.63 eV, against a bar of 0.50 and 1.60 for predicting no change"}}, "known_limit": "Against 12 measured cases on GaN and SiC, ten of this method's conduction edges were within about 0.8 eV, as often high as low. MgO's was about 3 eV too low, and that of an oxide of Al and Ti 1.5 eV too high. So a change in the barrier for electrons between insulators was no better than predicting none.", "caveats": ["By our own rule, a cell is partly crystallised if its cations' strongest Bragg peak is over half a perfect crystal's. Glassy ones have 0.15 to 0.4 of it, and some lie between.", "The hybrid's gaps of these glasses can miss those of real films by about 2 eV either way. Silica's is 9.9 eV against a measured 8.9 (Afanas'ev and Stesmans, 2000), and MgO's barriers on GaN are 2.3 eV for holes and 0.1 for electrons, against a measured 1.2 and 2.8 (Supardan and colleagues, 2019)."], "percent_of_stacks_with_a_gap": 100.0, "channel_gap_ev": 3.137, "values": {"electron_barrier_ev": -0.386, "hole_barrier_ev": 2.473, "insulator_gap_ev": 5.224, "density_g_cm3": 7.32, "optical_permittivity": 3.51}, "standard_errors_of_sampling": {"electron_barrier_ev": 0.078, "hole_barrier_ev": 0.098, "insulator_gap_ev": 0.087, "density_g_cm3": 0.035, "optical_permittivity": 0.022}, "partly_crystallised_but_counted_with_the_rest": {"stacks": "0 of 10", "cells_of_the_glass": "0 of 6"}, "definitions": "The barrier for holes is the channel's valence edge less the insulator's, and that for electrons is the insulator's conduction edge less the channel's. By our own rule, the glass's valence edge passes over one filled level for every 20 anions, which in oxides usually puts it 0.2 to 0.7 eV under the highest, and with nitrogen can put it further. Its conduction edge passes over up to as many empty levels that are spread over fewer than ten atoms.", "run_times": ["r²SCAN and HSE06 on the channel's crystal in our DFT code (8 atoms): 8 s on 16 vCPUs (Intel Xeon).", "melt, quench and vibrations of the glass with PET-MAD, 6 runs (110 atoms): 928 to 1,923 s each on 4 vCPUs (Intel Xeon).", "r²SCAN relaxation of the glass in our DFT code, 6 runs (110 atoms): 192 to 613 s each on 16 vCPUs (AMD EPYC, Intel Xeon).", "levels of the glass in our DFT code, once with HSE06 and twice with dielectric-dependent PBE0, 6 runs (110 atoms): 527 to 960 s each on 16 vCPUs (AMD EPYC, Intel Xeon).", "melt and quench of the insulator on the channel with PET-MAD, 10 runs (285 atoms): 599 to 1,773 s each on 16 vCPUs (AMD EPYC, Intel Xeon).", "r²SCAN relaxation of the stack in our DFT code, 10 runs (381 atoms): 177 to 664 s each on 16 vCPUs (AMD EPYC, Intel Xeon)."]}